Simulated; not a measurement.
{"formula": "Sr2Pt3O8", "space_group": "R-3m", "property": "Bader charges", "method": {"name": "r²SCAN, with Bader's analysis of the density", "program": "our DFT code", "known_error": "In our tests on over 100 crystals, our DFT code's and VASP's mean charges of an element differed by 0.01 e in the median, and by about 0.3 e at most, in perchlorates, where our DFT code's match a calculation with all the electrons."}, "notes": ["Sites are numbered by element in the order of the structure's list, and are given only where an element's atoms differ by 0.05 e or more.", "A Bader charge is not an oxidation state: in a salt it's usually smaller, and in an alloy it also counts how the atoms share the space.", "Our own script averages the atoms' charges, and gives any maximum of the density on a bond between two like atoms of a non-metal or metalloid to those atoms.", "The values leave out spin–orbit coupling."], "caution": "The crystal's structure or ground state is in some doubt; see the notes after the results.", "structure": {"cell": {"a": 6.322, "c": 16.121}, "sites": [["Sr", "6c", 0, 0, 0.3559], ["Pt", "9d", 0.5, 0, 0.5], ["O", "6c", 0, 0, 0.1082], ["O", "18h", 0.1471, 0.8529, 0.2327]], "relaxed_in": "r²SCAN", "starting_structure": "a calculated one, made by putting other elements into a structure from the Materials Project or the Crystallography Open Database and relaxing it with the learned potential PET-OMat"}, "values": {"mean_charges_e": {"Sr": 1.64, "Pt": 1.57, "O": -1.0}, "charges_of_unlike_sites_e": {"O1": -0.84, "O2": -1.05}, "mean_basin_volumes_Å3": {"Sr": 17.8, "Pt": 13.9, "O": 13.5}}, "ground_state": {"method": "r²SCAN", "program": "our DFT code", "energy_above_hull_meV_per_atom": 0, "magnetic_order": "none"}, "notes_on_the_results": {"notes": ["The remaining notes are on the crystal's structure and ground state.", "In our tests on compounds of Rh, Ir, Pd, Pt or Au with oxygen or a halogen, so narrow a gap in r²SCAN was typically 45 to 65% narrower than HSE06's, which may itself be too wide."]}, "run_times": {"this_property": ["Our DFT code, r²SCAN single point with Bader charges (13 atoms, 6×6×6 k-mesh): 16 s on 4 vCPUs (AMD EPYC)."]}}